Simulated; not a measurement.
{"formula": "Ag4SbTe2", "space_group": "C2", "property": "Bader charges", "method": {"name": "r²SCAN+rVV10, with Bader's analysis of the density", "program": "our DFT code", "known_error": "In our tests on over 100 crystals, our DFT code's and VASP's mean charges of an element differed by 0.01 e in the median, and by about 0.3 e at most, in perchlorates, where our DFT code's match a calculation with all the electrons."}, "notes": ["Sites are numbered by element in the order of the structure's list, and are given only where an element's atoms differ by 0.05 e or more.", "A Bader charge is not an oxidation state: in a salt it's usually smaller, and in an alloy it also counts how the atoms share the space.", "Our own script averages the atoms' charges, and gives any maximum of the density on a bond between two like atoms of a non-metal or metalloid to those atoms.", "Electrons between the atoms, as in an electride, count as an atom's unless the density has a maximum there.", "The values leave out spin–orbit coupling.", "The remaining notes are on the crystal's structure and ground state.", "r²SCAN+rVV10 puts Cu's and Ag's filled d levels too high, so such a compound's gap is typically 0.6 to 1.1 eV too narrow, and can close."], "structure": {"cell": {"a": 13.568, "b": 8.739, "c": 5.855, "beta": 102.95}, "sites": [["Ag", "2a", 0, 0, 0], ["Ag", "2b", 0, 0.01, 0.5], ["Ag", "4c", 0.0761, 0.5135, 0.3536], ["Ag", "4c", 0.2178, 0.3225, 0.2029], ["Ag", "4c", 0.2349, 0.696, 0.2031], ["Sb", "4c", 0.0563, 0.2722, 0.8144], ["Te", "4c", 0.0746, 0.7428, 0.8199], ["Te", "4c", 0.2167, 0.0105, 0.4065]], "relaxed_in": "r²SCAN+rVV10", "starting_structure": "a calculated one from the Alexandria database"}, "values": {"mean_charges_e": {"Ag": 0.11, "Sb": 0.07, "Te": -0.25}, "charges_of_unlike_sites_e": {"Ag1": 0.05, "Ag2": 0.14, "Ag3": 0.11, "Ag4": 0.1, "Ag5": 0.12, "Te1": -0.17, "Te2": -0.33}, "mean_basin_volumes_Å3": {"Ag": 20.3, "Sb": 27.0, "Te": 30.4}}, "ground_state": {"method": "r²SCAN+rVV10", "program": "our DFT code", "energy_above_hull_meV_per_atom": 115, "magnetic_order": "none"}, "notes_on_the_results": {"notes": ["The remaining notes are on the crystal's structure and ground state.", "The crystal's relaxation began in space group P1 with 14 atoms in the primitive cell, and ended within 0.03 Å of the higher symmetry of space group C2."]}, "run_times": {"this_property": ["Our DFT code, r²SCAN+rVV10 single point with Bader charges (14 atoms, 252 k-points): 75 s on 16 vCPUs (Intel Xeon)."]}}